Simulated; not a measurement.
{"material": "amorphous SiO₂/largely crystalline HfO₂ with an oxide layer of 75% Po and 25% Dy", "family": "dipole layers between amorphous silica and largely crystalline hafnia", "design": {"dopant": "Dy", "codopant": "Po", "share": 75}, "added_cations_1e14_per_cm2": {"Dy": 1.81, "Po": 5.44}, "method": "Learned potentials made this structure. NEP89 quenched the two films, and PET-MAD relaxed them, and then, with every mass set to 25 u, melted the middle of the stack at 5000 K, held it at 3200 K for 4.5 ps, cooled it to 1400 K in 9 ps and then to 100 K, and relaxed it. r²SCAN in our DFT code at 500 eV (PAW, Γ point, dipole correction) then relaxed it for up to 12 steps, towards 0.12 eV/Å. Atoms tagged 0 stayed where the potentials put them, and those tagged 2 moved as one body. The undoped stacks' and crystalline oxides' values were calculated beforehand in our DFT code, with the same PAW files. A threshold shift is the vacuum step of a blank, which is the same stack with a layer of HfO₂, less this stack's. The learned potential is poor for open 4f shells, so it melted Y in place of Dy, and only the DFT relaxation tells the two apart. There Dy is trivalent, with its 4f electrons held in the core, so their levels are left out of the gap.", "check_against_measurements": "This method missed its check: for six elements, differences between mean shifts were 0.32 V off, where 0.25 was allowed and predicting no change gives 0.44. That supports a large change's direction, and not its size. The other quantities are unchecked. Measured with Dy alone, in other stacks: about −0.25 V from a 1 nm cap, of which an unknown share reached the interface (Van Elshocht et al., Journal of Vacuum Science and Technology B 27, 209, 2009). No measured shift was compared for Po.", "limits": "There is no silicon channel, gate metal or fixed charge, and the layer was put at the interface by hand. The potentials have no explicit long-range electrostatics. PET-MAD's energies favour large dipoles more than r²SCAN's do, so it probably exaggerates differences between layers. The slab's free faces can set its gap. The melt's height is fixed by an assumed volume for each oxide, which the added thickness mostly repeats.", "note": "This is one small glass. Its step scatters from glass to glass by 0.6 to 1.2 V, depending on the layer, so only the mean of many is a prediction. A state's shares are as our DFT code divides it among the atoms, and another division would give other shares.", "caution": "Some of these results are doubtful; see the notes after them.", "zero_of_the_shifts": "The blank only adds HfO₂ to HfO₂, which should shift nothing, yet its vacuum step lies 0.26 ± 0.05 V from that of the stack with no layer, for an unknown cause. So the zero of these shifts is unsure by about that much, and those from the blank were mostly more negative than the measured ones.", "threshold_shift_of_all_cells_V": {"mean": -0.756, "standard_error": 0.068, "cells": 127, "mean_from_the_stack_with_no_layer": -0.495}, "r2SCAN": {"vacuum_step_hafnia_less_silica_eV": -0.859, "slab_gap_eV": 3.017, "highest_filled_state_shares": {"Si": 0.0, "O": 0.95, "Hf": 0.04, "Po": 0.0, "Dy": 0.0}, "lowest_empty_state_shares": {"Si": 0.04, "O": 0.45, "Hf": 0.0, "Po": 0.51, "Dy": 0.0}, "threshold_shift_V": -1.446, "largest_force_left_eV_per_angstrom": 0.068, "dopants": {"Dy": {"effective_coordination_number": 6.41, "oxygen_bond_angstrom": 2.29, "share_of_its_oxygens_on_Si": 0.27, "share_of_its_oxygens_on_Hf": 0.82}, "Po": {"effective_coordination_number": 4.09, "oxygen_bond_angstrom": 2.099, "share_of_its_oxygens_on_Si": 0.5, "share_of_its_oxygens_on_Hf": 0.5}}, "Si_O_Si_bridges": 39, "oxygens_on_one_Si": 18, "O_O_bonds": 0}, "structure_from_the_learned_potentials": {"cell_angstrom": [10.5, 10.5, 30.0], "elements": "Si O Si Si Si O O Si O O Si O O O O O Si O Si O O O O Si O Si Si O O O O Si O O O Si Si Si O O O Si Si Si Si O Si O O O O O O Si O O Si O O O O O O O O O Si O O Si O O Hf Hf O O O O Hf O Hf O O O O O O O Hf O O O O Hf Hf O O O Hf Hf O O Hf Hf O O O Hf O O O O O O O Hf Hf O Hf O O O O O O O O Hf O Hf O Hf Hf O O Hf O Hf O Hf O Hf Hf O O O Po O O O Po Po O O Dy Po O O O Dy O Po O O O Po O", "tags": "00010100000110000111010101100011010000111011011010101100001101001110101121222121112211121121222212212221221122112221221111221112121121122122111111111111111111111111111", "positions_angstrom": [[4.517, 4.554, 6.426], [3.075, 4.313, 7.119], [4.161, 9.939, 6.443], [7.492, 8.141, 15.012], [8.043, 7.101, 6.509], [4.075, 0.575, 10.518], [4.951, 3.144, 5.769], [3.866, 0.668, 8.924], [1.1, 3.578, 8.786], [8.564, 9.489, 8.874], [5.426, 1.963, 6.786], [7.033, 0.531, 13.037], [6.262, 5.441, 12.676], [9.339, 2.092, 8.514], [1.422, 2.11, 6.679], [8.844, 5.83, 5.912], [1.598, 0.598, 7.259], [4.142, 1.853, 12.737], [3.873, 0.359, 12.115], [1.259, 7.431, 11.848], [9.036, 8.365, 6.571], [8.925, 4.961, 18.83], [6.899, 2.22, 7.352], [8.534, 1.142, 12.848], [2.257, 0.732, 8.738], [2.264, 6.821, 13.014], [8.571, 9.479, 10.532], [7.51, 6.721, 8.006], [4.508, 1.939, 8.14], [8.569, 0.456, 6.617], [0.671, 9.216, 14.424], [2.3, 9.481, 14.199], [5.689, 4.797, 7.533], [0.392, 8.537, 17.052], [2.621, 10.382, 6.224], [6.006, 6.187, 8.305], [9.541, 4.578, 6.628], [8.461, 1.982, 7.133], [1.039, 6.147, 13.91], [5.673, 6.056, 9.886], [9.357, 8.107, 10.898], [9.264, 9.726, 7.407], [3.947, 2.271, 14.305], [10.311, 9.423, 15.827], [1.624, 3.633, 7.233], [2.493, 10.35, 12.802], [6.522, 9.59, 12.495], [5.227, 0.574, 5.971], [6.24, 8.705, 15.827], [0.638, 4.596, 6.368], [9.186, 1.182, 14.316], [5.017, 7.252, 7.584], [2.932, 8.002, 13.888], [4.268, 4.599, 15.886], [9.304, 4.631, 8.261], [4.519, 5.859, 5.435], [5.155, 7.275, 5.958], [0.322, 10.137, 7.452], [8.82, 8.973, 15.418], [2.847, 10.132, 15.542], [6.736, 7.377, 5.574], [6.999, 9.357, 10.964], [4.384, 8.617, 5.536], [4.37, 9.854, 8.082], [3.342, 5.86, 12.312], [9.886, 3.698, 10.666], [9.6, 3.811, 12.221], [8.979, 3.137, 6.111], [9.314, 3.825, 15.028], [10.008, 3.449, 9.146], [4.856, 1.352, 15.238], [9.154, 5.356, 12.495], [3.723, 2.833, 23.045], [2.0, 6.299, 20.51], [8.966, 1.422, 22.56], [3.725, 1.461, 24.519], [1.976, 3.951, 22.743], [5.619, 5.466, 16.073], [0.224, 2.836, 23.04], [7.306, 2.547, 20.841], [5.402, 1.184, 20.435], [5.524, 4.972, 18.856], [5.472, 1.422, 22.559], [3.721, 6.72, 24.49], [0.2, 2.495, 20.832], [0.429, 2.869, 16.757], [5.413, 7.794, 19.077], [1.978, 9.207, 22.731], [5.468, 6.316, 20.422], [5.507, 2.457, 18.941], [7.224, 4.281, 24.564], [0.302, 5.249, 20.612], [3.72, 4.278, 24.565], [0.227, 8.091, 23.011], [5.472, 5.429, 24.129], [8.972, 3.948, 22.748], [7.43, 0.777, 16.665], [3.73, 9.517, 24.549], [8.977, 0.166, 24.137], [0.237, 9.041, 19.25], [5.472, 3.949, 22.753], [0.226, 4.281, 24.558], [7.226, 8.087, 23.015], [3.855, 3.755, 19.076], [0.223, 6.721, 24.483], [5.469, 6.676, 22.537], [3.743, 2.54, 20.899], [9.026, 6.273, 20.416], [5.481, 9.205, 22.734], [1.976, 6.68, 22.533], [10.446, 0.423, 16.434], [7.23, 5.252, 20.657], [7.221, 1.463, 24.521], [0.228, 9.518, 24.549], [0.226, 1.462, 24.51], [9.009, 1.2, 20.386], [3.728, 8.088, 23.013], [7.221, 6.721, 24.492], [7.253, 3.8, 19.055], [3.642, 7.772, 20.875], [2.147, 5.157, 18.561], [9.081, 7.656, 18.916], [8.968, 6.677, 22.534], [7.23, 9.518, 24.554], [8.908, 2.331, 18.69], [3.715, 5.195, 20.618], [1.946, 10.241, 18.739], [1.975, 5.429, 24.122], [9.094, 10.204, 18.937], [7.221, 2.834, 23.046], [0.21, 7.807, 20.918], [5.695, 0.026, 16.405], [8.973, 5.428, 24.124], [0.506, 3.378, 12.927], [7.321, 7.813, 20.818], [5.479, 0.166, 24.138], [1.98, 1.424, 22.558], [8.996, 1.977, 16.247], [8.976, 9.206, 22.732], [1.979, 0.167, 24.135], [3.015, 5.566, 15.59], [2.018, 1.104, 20.445], [3.671, 8.905, 19.072], [2.387, 2.288, 14.809], [0.288, 0.012, 20.69], [2.177, 2.38, 18.871], [0.893, 3.997, 14.854], [7.509, 3.561, 16.78], [4.904, 10.354, 18.214], [4.513, 3.795, 14.44], [9.897, 7.287, 12.726], [4.938, 4.873, 11.454], [1.839, 7.662, 19.025], [7.18, 8.399, 13.408], [2.036, 1.222, 16.876], [7.23, 4.679, 15.035], [9.12, 0.226, 11.541], [4.923, 9.699, 12.566], [3.515, 7.904, 17.203], [0.241, 3.726, 18.946], [8.403, 2.727, 12.429], [1.935, 6.765, 17.011], [7.085, 0.014, 20.416], [3.85, 3.529, 17.013], [3.767, 10.47, 20.562], [7.372, 8.929, 19.03], [7.992, 6.596, 15.212]]}, "structure_after_r2SCAN": {"cell_angstrom": [10.5, 10.5, 30.0], "elements": "Si O Si Si Si O O Si O O Si O O O O O Si O Si O O O O Si O Si Si O O O O Si O O O Si Si Si O O O Si Si Si Si O Si O O O O O O Si O O Si O O O O O O O O O Si O O Si O O Hf Hf O O O O Hf O Hf O O O O O O O Hf O O O O Hf Hf O O O Hf Hf O O Hf Hf O O O Hf O O O O O O O Hf Hf O Hf O O O O O O O O Hf O Hf O Hf Hf O O Hf O Hf O Hf O Hf Hf O O O Po O O O Po Po O O Dy Po O O O Dy O Po O O O Po O", "tags": "00010100000110000111010101100011010000111011011010101100001101001110101121222121112211121121222212212221221122112221221111221112121121122122111111111111111111111111111", "positions_angstrom": [[4.517, 4.554, 6.426], [3.075, 4.313, 7.119], [4.161, 9.939, 6.443], [7.667, 8.002, 14.956], [8.043, 7.101, 6.509], [4.18, 0.498, 10.474], [4.951, 3.144, 5.769], [3.866, 0.668, 8.924], [1.1, 3.578, 8.786], [8.564, 9.489, 8.874], [5.426, 1.963, 6.786], [7.092, 0.397, 13.058], [6.303, 5.634, 12.742], [9.339, 2.092, 8.514], [1.422, 2.11, 6.679], [8.844, 5.83, 5.912], [1.598, 0.598, 7.259], [4.355, 1.599, 12.713], [3.983, 0.173, 12.037], [1.24, 7.082, 11.675], [9.036, 8.365, 6.571], [9.239, 4.684, 18.598], [6.899, 2.22, 7.352], [8.575, 1.052, 12.815], [2.257, 0.732, 8.738], [2.295, 6.549, 12.839], [8.606, 9.429, 10.51], [7.51, 6.721, 8.006], [4.508, 1.939, 8.14], [8.569, 0.456, 6.617], [0.722, 8.993, 14.158], [2.353, 9.26, 13.925], [5.689, 4.797, 7.533], [0.673, 8.315, 16.805], [2.621, 10.382, 6.224], [6.006, 6.187, 8.305], [9.541, 4.578, 6.628], [8.461, 1.982, 7.133], [1.118, 5.982, 13.86], [5.706, 6.039, 9.897], [9.411, 8.078, 10.892], [9.264, 9.726, 7.407], [4.146, 2.077, 14.241], [10.518, 9.248, 15.66], [1.624, 3.633, 7.233], [2.54, 10.166, 12.561], [6.604, 9.454, 12.484], [5.227, 0.574, 5.971], [6.438, 8.575, 15.794], [0.638, 4.596, 6.368], [9.331, 1.079, 14.216], [5.017, 7.252, 7.584], [2.996, 7.796, 13.584], [4.517, 4.441, 15.674], [9.304, 4.631, 8.261], [4.519, 5.859, 5.435], [5.155, 7.275, 5.958], [0.322, 10.137, 7.452], [8.995, 8.834, 15.343], [2.872, 9.889, 15.27], [6.736, 7.377, 5.574], [7.046, 9.268, 10.945], [4.384, 8.617, 5.536], [4.37, 9.854, 8.082], [3.333, 5.514, 12.167], [9.791, 3.662, 10.652], [9.621, 3.704, 12.226], [8.979, 3.137, 6.111], [9.542, 3.739, 14.983], [10.008, 3.449, 9.146], [4.857, 1.129, 15.316], [9.181, 5.241, 12.541], [4.068, 2.494, 22.801], [2.307, 6.025, 20.261], [9.311, 1.083, 22.316], [4.07, 1.121, 24.276], [2.321, 3.612, 22.499], [5.835, 5.338, 15.888], [0.569, 2.497, 22.797], [7.642, 2.225, 20.575], [5.732, 0.864, 20.174], [5.848, 4.701, 18.628], [5.816, 1.083, 22.315], [4.066, 6.381, 24.246], [0.528, 2.183, 20.569], [0.724, 2.696, 16.552], [5.749, 7.516, 18.852], [2.323, 8.868, 22.487], [5.796, 6.024, 20.194], [5.821, 2.179, 18.68], [7.568, 3.942, 24.32], [0.631, 4.952, 20.389], [4.065, 3.939, 24.322], [0.572, 7.751, 22.768], [5.816, 5.09, 23.885], [9.317, 3.608, 22.505], [7.702, 0.63, 16.539], [4.074, 9.177, 24.306], [9.321, -0.173, 23.893], [0.552, 8.772, 19.021], [5.816, 3.609, 22.509], [0.57, 3.942, 24.314], [7.571, 7.748, 22.772], [4.178, 3.484, 18.855], [0.568, 6.381, 24.239], [5.814, 6.336, 22.293], [4.088, 2.224, 20.639], [9.352, 5.984, 20.182], [5.826, 8.866, 22.49], [2.321, 6.341, 22.289], [10.697, 0.248, 16.235], [7.553, 4.944, 20.436], [7.566, 1.123, 24.277], [0.573, 9.179, 24.306], [0.57, 1.122, 24.266], [9.337, 0.901, 20.142], [4.072, 7.749, 22.769], [7.566, 6.382, 24.248], [7.556, 3.533, 18.854], [3.977, 7.461, 20.634], [2.435, 4.955, 18.308], [9.421, 7.382, 18.696], [9.312, 6.338, 22.29], [7.575, 9.178, 24.311], [9.244, 2.068, 18.414], [4.023, 4.902, 20.373], [2.289, 10.0, 18.482], [2.32, 5.09, 23.878], [9.419, 9.938, 18.685], [7.566, 2.495, 22.802], [0.555, 7.495, 20.666], [5.984, -0.087, 16.366], [9.318, 5.089, 23.88], [0.56, 3.23, 12.808], [7.649, 7.485, 20.582], [5.823, -0.173, 23.894], [2.324, 1.085, 22.314], [9.249, 1.868, 16.168], [9.321, 8.866, 22.488], [2.324, -0.173, 23.891], [3.247, 5.359, 15.304], [2.342, 0.824, 20.205], [4.013, 8.63, 18.911], [2.57, 2.168, 14.614], [0.627, -0.298, 20.466], [2.5, 2.134, 18.633], [1.103, 3.834, 14.702], [7.688, 3.377, 16.598], [5.371, 10.095, 18.207], [4.839, 3.558, 14.28], [9.962, 7.164, 12.648], [5.151, 4.833, 11.482], [2.186, 7.438, 18.792], [7.339, 8.287, 13.362], [2.282, 1.009, 16.644], [7.446, 4.564, 14.896], [9.137, 0.194, 11.484], [5.0, 9.5, 12.524], [3.872, 7.719, 16.962], [0.581, 3.476, 18.744], [8.382, 2.655, 12.454], [2.278, 6.61, 16.783], [7.431, -0.306, 20.211], [4.107, 3.374, 16.793], [4.069, 10.158, 20.377], [7.689, 8.635, 18.822], [8.19, 6.47, 15.126]]}, "notes_on_the_results": {"known_limit": "Where our DFT code holds a lanthanide's 4f shell in the core, it uses pslibrary's PAW files with an added f projector. That projector was set by agreement with VASP, so a repeat in VASP isn't wholly independent. "}, "run_times": ["melt and quench of 2 cells with the learned potential PET-MAD, 64 runs (167 atoms): 2,096 to 4,806 s each on 4 vCPUs (AMD EPYC, Intel Xeon).", "r²SCAN relaxation in our DFT code, 128 runs (167 atoms): 538 to 2,374 s each on 16 vCPUs (AMD EPYC, Intel Xeon).", "HSE06 single point in our DFT code, 4 runs (167 atoms): 766 to 1,958 s each on 16 vCPUs (AMD EPYC, Intel Xeon)."]}